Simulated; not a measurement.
{"formula": "Tl3DyBi2Se6", "space_group": "C2/m", "property": "band gap", "method": {"name": "HSE06, without phonons or spin–orbit coupling", "program": "Our DFT code (and our DFT code for the ground state's spin–orbit coupling)", "known_error": "We have no test on a narrow gap among heavy atoms with 4f electrons in the core, and in our tests on 56 compounds of Tl, Pb or Bi, HSE06 without spin–orbit coupling missed the measured gap by 0.5 eV on average, and was usually too wide."}, "notes": ["Real 4f levels can lie within the gap, and absorb light below it.", "Coordinates of k are in the reciprocal axes of the conventional cell.", "The remaining notes are on the crystal's structure and ground state.", "Dy is calculated as trivalent, with its 4f electrons held in the core, so their moment and levels are left out. Its PAW file is pslibrary's, regenerated with an added f projector that was set by agreement with VASP.", "The ground state's two gaps alone don't show whether spin–orbit coupling has inverted the bands."], "caution": "Some of these results are doubtful; see the notes after them.", "structure": {"cell": {"a": 7.298, "b": 12.644, "c": 7.968, "beta": 107.76}, "sites": [["Tl", "2a", 0, 0, 0], ["Tl", "4g", 0, 0.3325, 0], ["Dy", "2d", 0, 0.5, 0.5], ["Bi", "4h", 0, 0.1664, 0.5], ["Se", "4i", 0.2452, 0, 0.7131], ["Se", "8j", 0.2336, 0.3371, 0.7131]], "relaxed_in": "r²SCAN+rVV10", "starting_structure": "a calculated one from the Alexandria database"}, "values": {"band_gap_eV": 1.19, "gap_type": "indirect", "valence_top_at": "zone-boundary point k = (0, 0, 0.5)", "conduction_bottom_at": "zone-boundary point k = (0, 1, 0)", "least_direct_gap_eV": 1.62, "least_direct_gap_at": "zone-boundary point k = (0, 1, 0)", "band_gap_with_spin_orbit_eV": null}, "ground_state": {"method": "r²SCAN+rVV10", "program": "Our DFT code, and our DFT code for spin–orbit coupling", "energy_above_hull_meV_per_atom": 3, "band_gap_eV": 0.96, "band_gap_with_spin_orbit_eV": 0.54, "magnetic_order_without_4f_moments": "none"}, "notes_on_the_results": {"notes": ["The gap with spin–orbit coupling isn't calculated in HSE06, since the build that ran it can't add the coupling with 4f electrons in the core. The change that the coupling makes in the ground state's gap can't stand in for HSE06's, since that gap is closed or may be inverted.", "Spin–orbit coupling, which is left out, may narrow this gap, or close or invert one so narrow.", "The remaining notes are on the crystal's structure and ground state.", "The earlier builds can't add it with PAW files that hold 4f electrons in the core. The two runs' gaps are 0.54 eV with the coupling and 0.96 eV without it."]}, "run_times": {"this_property": ["Our DFT code, HSE06 single point with band energies (12 atoms, 45 k-points, bands at 6 k-points): 2.5 min on 16 vCPUs (AMD EPYC)."]}}